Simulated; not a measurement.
{"reaction": "[MnF₂(H₂O)₄]⁺ + e⁻ ⇌ [MnF₂(H₂O)₄]", "what": "Reduction of Mn(III) with 2 × fluoride, at a net charge of +1, to Mn(II), with no proton", "ligand": {"name": "fluoride", "as_a_neutral_molecule": "HF", "SMILES_without_its_movable_protons,_and_with_its_donors_numbered": "[F-:1]"}, "about": "An equilibrium in water at 25 °C and infinite dilution, of the sort that decides what wet etches, cleans and polishes dissolve and keep in solution. A complex here has one central atom, and is given in its lowest form found, with whatever number of bound waters that has. Ions and ligands are crossed to fill series, so many of these species would really precipitate, polymerise or react further, or form too slowly to be seen, and none of that is considered.", "series": ["Reduction of M(III) with 2 × fluoride, at a net charge of +1, to M(II), with no proton", "Reduction of Mn(III) with 2 × L, at a net charge of +1, to Mn(II), with no proton", "Reduction of Mn(III) with n × fluoride, at a net charge of +3 − n, to Mn(II), with no proton", "Reduction of Mn(III) with 2 × fluoride, at a net charge of q, to Mn(II), with no proton"], "method": {"solvent": "There are two models of the water, both inside a continuum. The fuller one gives each solute 12 explicit outer waters, beyond any that are bound to its centre. The other has no outer waters. The continuum has no hydrogen bonds, and hydrates small or highly charged ions too weakly, so without outer waters a reaction that neutralises charge is often too favourable by many powers of ten.", "structures": "The learned potential OrbMol-v2, with a cheap continuum and corrections from DFT, searched the number of bound waters, the donors, the protons' places, the shape and the conformation. The lowest forms were then relaxed in B3LYP-D4 by PySCF, in C-PCM water with SMD's radii, with def2-SVP on H to F, def2-TZVP on heavier atoms (less the main groups' f functions), and diffuse functions on N, chalcogens and halogens. They were ranked by their free energy in ωB97M-V, the main method, less 8 kJ/mol for each bound water, which is our estimate of its gain from outer waters. The lowest was given outer waters, as were any close second and any likely form with one or two more bound waters, which may last only among outer ones. The lowest of those was then taken, by that method and the potential's vibrations, or by DFT's own where those were in doubt. It's used in every method. The model with no outer waters uses the form from which that cluster was begun, which needn't be its own lowest. Except under its clusters, a species is described below as it is with no outer waters.", "outer_waters": "The learned potential searched about 250 arrangements of the outer waters on that form, and B3LYP-D4 relaxed the whole of the likeliest cluster in which the solute keeps its protons and ligands. Its vibrations are from one-sided differences of DFT's forces, less the potential's estimate of their anharmonic error. A solute X has the chemical potential of X(H₂O)₁₂, less that of (H₂O)₁₂ at a twelfth of the liquid's concentration. One minimum so stands for the liquid's many arrangements. Bound waters may come off as it relaxes, which leaves more than 12 outer ones, and those further ones are subtracted at water's own chemical potential. The solute's conformation isn't searched again among the waters, so it may keep an inner hydrogen bond that they would really open. A free ligand, or an ion with only water's ligands, usually has the mean of two or three independent searches. Any CCSD(T) value with outer waters is ωB97M-V's, plus what CCSD(T) changes in the reaction without them, in which each proton is for this counted as H₃O⁺ less H₂O. There is none if a species has another form among the waters.", "free_energies": "All methods share the terms for nuclear motion: a rigid rotor with B3LYP-D4's unscaled harmonic vibrations, from differences of its forces, with Grimme's free-rotor entropy for modes under about 100 cm⁻¹. Small imaginary wavenumbers, which waters' nearly free turns often give, count as real. The terms include the spin's multiplicity and the symmetry number, which for a complex and its clusters is that of its donors on the nearest ideal polyhedron, halved if it's chiral and its ligand isn't. A linear complex has the whole molecule's, if that is larger. Other forms, conformers and orbital degeneracy aren't counted. Solutes are at 1 mol/L, and water is the pure liquid.", "stand_ins": "So it searched again, with a closed-shell element standing in for the centre, for the forms of [MnF₂(H₂O)₄]⁺. DFT relaxed both results with the real element, and the second was taken if it was clearly lower or a new form.", "energies": "Final energies are single points by PySCF, in the def2-TZVPD basis with density fitting, in SMD's continuum of water at 25 °C, with SMD18's radii for Br and I and at least 2 Å for each metal. Elements past Kr have def2's scalar-relativistic core potentials, and there is no other relativity, no spin–orbit coupling and no counterpoise correction. The second continuum is C-PCM, with 1.2 times the van der Waals radii (1.32 Å for H, and at least 2.4 Å for metals) and no surface tensions. The values in a vacuum are on the same structures. There most ions with two or more negative charges don't bind their last electrons, which only the basis holds in. Open shells are unrestricted. Several fillings of the centre's open shell were tried where its levels lie close.", "water": "With outer waters, a water molecule's chemical potential is the step from (H₂O)₁₂ to (H₂O)₁₃, by the means of about 16 searches of each. Without them, it's that of one molecule in the continuum, at 55.34 mol/L.", "protons": "With outer waters, the proton's chemical potential is calculated, as the step from (H₂O)₁₂ to H⁺(H₂O)₁₂. Without them it isn't calculated: its hydration free energy is −1112.5 kJ/mol, which Tissandier and colleagues derived from measurements (as given by Kelly, Cramer and Truhlar, J. Phys. Chem. B 111, 408).", "electrons": "The electron is at the standard hydrogen electrode, with H₂ gas at 1 bar calculated in the same method.", "properties": "Charges, spins and Wiberg's bond orders are of ωB97M-V's orbitals in SMD, in intrinsic atomic orbitals that are built on the free atoms' Hartree–Fock orbitals. The frontier levels are that calculation's too, where the lowest empty one is often a diffuse state, and the dipole is about the centre of mass.", "tests": "Of 464 species that were searched again with twice the starts, 13 came out over 14 kJ/mol lower with outer waters, which is 2.5 powers of ten in a constant, and 13 as much higher. The largest fall was 25 kJ/mol. Of 925 searches of outer waters on ions that had several, 1 ended over 25 kJ/mol above their middle one, or the lower of two. Such a stray is left out, but wouldn't be noticed in a complex with a ligand, which nearly always has only one. In 189 reactions with no outer waters, ωB97M-V/def2-QZVPPD was 2.9 kJ/mol from the main method on average (4.2% of their free energies' mean size). In 189 reactions with no outer waters, ωB97M-V by Psi4 was 0.9 kJ/mol from the main method on average (1.3% of their free energies' mean size).", "runs": "The runs below include those on rival forms, whose warnings needn't apply to the forms that are used."}, "results": [{"model": "with 12 outer waters", "equation": "[MnF₂(H₂O)₄]⁺ + e⁻ ⇌ [MnF₂(H₂O)₄]", "known_error": "Against 76 potentials that were measured, or follow from measured constants, ωB97M-V's values with 12 outer waters were 0.20 V off on average (34% of their mean size), with a mean error of +0.12. The other methods' average misses were: PBE0-D3(BJ) 0.19, r²SCAN-D4 0.31, CCSD(T) 0.08 (on 12). Between like-charged cases that differ only in the ion or the ligand, the 104 changes were off by 35% of their measured mean size, and 96% of the 83 of 0.2 V or more had the right sign. Within one oxidation state, the 46 changes were off by 14% of their measured mean size, and 100% of the 35 of 0.2 V or more had the right sign. The check of ωB97M-V, whose marks were 0.3 V, 50% and 85%, was passed. For the 4 with this case's charges, the mean error was +0.19. For the 7 with this ion, the mean error was +0.19, with a standard deviation of 0.16. Too few have this ligand to give an error for those.", "scatter": "Independent searches of one solute's outer waters scatter by about 6 kJ/mol, which here is a standard deviation of about 0.08 in the value.", "standard potential against the hydrogen electrode, in V": {"ωB97M-V": 1.03, "PBE0-D3(BJ)": 1.05, "r²SCAN-D4": 0.51}, "agreement": "The 3 methods agree in sign, and span 0.54, or 52% of ωB97M-V's value. They share the structures and the model of the water, whose errors aren't in that spread."}, {"model": "with no outer waters", "equation": "[MnF₂(H₂O)₄]⁺ + e⁻ ⇌ [MnF₂(H₂O)₄]", "known_error": "Against 76 potentials that were measured, or follow from measured constants, ωB97M-V's values with no outer waters were 0.47 V off on average (83% of their mean size), with a mean error of +0.43. The other methods' average misses were: PBE0-D3(BJ) 0.36, r²SCAN-D4 0.27, LC-ωPBE-D3(BJ) 0.44, CCSD(T) 0.29 (on 12). Between like-charged cases that differ only in the ion or the ligand, the 104 changes were off by 29% of their measured mean size, and 99% of the 83 of 0.2 V or more had the right sign. Within one oxidation state, the 46 changes were off by 18% of their measured mean size, and 100% of the 35 of 0.2 V or more had the right sign. The check of ωB97M-V, whose marks were 0.3 V, 50% and 85%, was missed. For the 4 with this case's charges, the mean error was +0.48. For the 7 with this ion, the mean error was +0.57, with a standard deviation of 0.27. Too few have this ligand to give an error for those.", "standard potential against the hydrogen electrode, in V": {"ωB97M-V": 0.87, "PBE0-D3(BJ)": 0.63, "r²SCAN-D4": 0.13, "LC-ωPBE-D3(BJ)": 0.7}, "agreement": "The 4 methods agree in sign, and span 0.74, or 85% of ωB97M-V's value. They share the structures and the model of the water, whose errors aren't in that spread.", "in_another_continuum": {"ωB97M-V in C-PCM": 1.0}}], "free_energy's_parts_kJ_per_mol, with H₂ as the reductant": {"ωB97M-V energy in a vacuum": 909.0, "ωB97M-V SMD solvation": 157.2, "the protons' cited hydration": -1112.5, "B3LYP-D4 nuclear motion, with spin and symmetry": -37.7, "total with no outer waters": -84.0, "ωB97M-V change to the model with outer waters": -15.7, "total with 12 outer waters": -99.7}, "species": [{"species": "[MnF₂(H₂O)₄]⁺", "spin": "quintet", "spins_tried": ["quintet"], "ωB97M-V_⟨S²⟩": 6.024, "coordination_number": 6, "shape": "octahedral", "opposite_each_other": ["F and F", "H₂O and H₂O", "H₂O and H₂O"], "bonds_to_the_centre": [{"donor": "F", "B3LYP-D4_lengths_Å": [1.792, 1.792], "ωB97M-V_bond_orders": [0.55, 0.55]}, {"donor": "H₂O", "B3LYP-D4_lengths_Å": [2.126, 2.128, 2.132, 2.133], "ωB97M-V_bond_orders": [0.22, 0.22, 0.21, 0.21]}], "ωB97M-V_charges_e": {"Mn": 1.77, "F, on average": -0.64, "H₂O, on average": 0.13}, "ωB97M-V_spin_on_the_centre": 3.79, "most_positive_proton": {"on": "O", "ωB97M-V_charge_e": 0.441, "B3LYP-D4_bond_length_Å": 0.972}, "ωB97M-V_levels_eV": {"highest filled": -11.036, "lowest empty": -1.265}, "ωB97M-V_dipole_D": 4.85, "ωB97M-V_SMD_solvation_energy_kJ_per_mol": -327.1, "B3LYP-D4_zero_point_energy_kJ_per_mol": 268.0, "symmetry_number": 8, "searched": {"relaxations by the learned potential": 264, "constitutions ranked by DFT": 13, "forms that DFT began to relax": 14}, "B3LYP-D4_harmonic_wavenumbers_cm⁻¹": "40i 44 95 101 110 111 127 139 148 157 158 182 216 228 340 345 348 406 432 436 448 563 586 604 614 630 684 1574 1579 1580 1581 3734 3737 3737 3740 3811 3811 3812 3812", "B3LYP-D4_atoms_Å": "Mn 0.000 0.000 0.000; F 1.531 0.896 -0.257; F -1.537 -0.884 0.260; O -0.514 1.332 1.578; O 0.978 -1.276 1.401; O 0.491 -1.316 -1.605; O -0.982 1.300 -1.366; H -1.106 0.969 2.258; H 0.232 1.729 2.059; H 1.928 -1.422 1.250; H 0.588 -2.159 1.516; H 1.440 -1.415 -1.795; H 0.137 -2.219 -1.540; H -0.412 1.729 -2.026; H -1.720 0.909 -1.864", "its_clusters_with_outer_waters": [{"hydrogen_bonds_given_to_the_outer_waters": 8, "hydrogen_bonds_taken_from_them": 3, "ωB97M-V_charge_on_them_e": 0.52, "B3LYP-D4_bonds_to_the_centre_Å": {"F": [1.791, 1.839], "H₂O": [2.045, 2.067, 2.18, 2.188]}, "ωB97M-V_chemical_potential_less_that_with_no_outer_waters_kJ_per_mol": -26.0}], "the_first_cluster's_B3LYP-D4_atoms_Å": "Mn 0.000 0.000 0.000; F 1.327 1.106 -0.631; F -1.322 -1.053 0.592; O -0.439 1.433 1.584; O 1.312 -0.990 1.253; O 0.503 -1.402 -1.604; O -1.350 0.913 -1.235; H -0.842 0.966 2.354; H 0.367 1.873 1.955; H 2.267 -1.042 0.958; H 1.018 -1.924 1.459; H 1.459 -1.384 -1.839; H 0.292 -2.338 -1.358; H -0.898 1.432 -1.952; H -1.976 0.267 -1.684; O -3.015 -0.780 -2.393; H -2.797 -0.878 -3.333; H -2.949 -1.696 -2.015; O 1.541 -0.048 3.933; H 1.537 -0.462 3.045; H 1.723 0.893 3.720; O 1.857 2.433 2.708; H 1.965 3.352 2.997; H 2.579 2.259 2.049; O -2.885 -3.256 -1.270; H -3.264 -3.961 -1.817; H -1.956 -3.538 -1.091; O -0.247 -3.863 -0.747; H -0.013 -3.828 0.215; H 0.137 -4.683 -1.092; O 3.209 -1.260 -2.206; H 3.422 -0.467 -2.725; H 3.559 -2.002 -2.725; O -1.169 -0.046 3.816; H -1.612 0.386 4.562; H -0.199 -0.040 4.034; O 0.402 -3.421 1.854; H -0.359 -3.231 2.471; H 1.006 -4.006 2.337; O -1.675 -2.723 3.408; H -1.541 -1.764 3.610; H -1.719 -3.161 4.272; O 0.277 2.299 -2.895; H 0.971 1.992 -2.280; H 0.476 1.862 -3.737; O 3.846 -1.033 0.455; H 3.758 -1.168 -0.519; H 4.411 -1.751 0.779; O 3.585 1.770 0.714; H 2.814 1.654 0.122; H 3.908 0.850 0.807"}, {"species": "[MnF₂(H₂O)₄]", "spin": "sextet", "spins_tried": ["sextet"], "ωB97M-V_⟨S²⟩": 8.752, "coordination_number": 6, "shape": "octahedral", "opposite_each_other": ["F and F", "H₂O and H₂O", "H₂O and H₂O"], "bonds_to_the_centre": [{"donor": "F", "B3LYP-D4_lengths_Å": [2.009, 2.009], "ωB97M-V_bond_orders": [0.24, 0.24]}, {"donor": "H₂O", "B3LYP-D4_lengths_Å": [2.309, 2.311, 2.314, 2.316], "ωB97M-V_bond_orders": [0.12, 0.12, 0.12, 0.12]}], "ωB97M-V_charges_e": {"Mn": 1.45, "F, on average": -0.85, "H₂O, on average": 0.06}, "ωB97M-V_spin_on_the_centre": 4.79, "most_positive_proton": {"on": "O", "ωB97M-V_charge_e": 0.426, "B3LYP-D4_bond_length_Å": 0.971}, "ωB97M-V_levels_eV": {"highest filled": -8.405, "lowest empty": 0.59}, "ωB97M-V_dipole_D": 5.13, "ωB97M-V_SMD_solvation_energy_kJ_per_mol": -169.9, "B3LYP-D4_zero_point_energy_kJ_per_mol": 254.6, "symmetry_number": 8, "searched": {"relaxations by the learned potential": 264, "constitutions ranked by DFT": 14, "forms that DFT began to relax": 8}, "other_forms": [{"form": "[MnF₂(H₂O)₃]", "spin": "sextet", "shape": "trigonal bipyramidal", "donors": {"F": 2, "H₂O": 3}, "free_energy_above_it_with_no_outer_waters_kJ_per_mol": {"ωB97M-V": -1.0, "PBE0-D3(BJ)": -5.8, "r²SCAN-D4": -0.6, "LC-ωPBE-D3(BJ)": -6.9}}, {"form": "[MnF₂(H₂O)₂]", "spin": "sextet", "shape": "tetrahedral", "donors": {"F": 2, "H₂O": 2}, "free_energy_above_it_with_no_outer_waters_kJ_per_mol": {"ωB97M-V": 4.8, "PBE0-D3(BJ)": -4.5, "r²SCAN-D4": 5.5, "LC-ωPBE-D3(BJ)": -7.2}}], "B3LYP-D4_harmonic_wavenumbers_cm⁻¹": "56 62 64 68 79 87 97 98 106 117 123 125 128 184 210 232 232 304 322 326 334 370 422 427 432 438 449 1572 1573 1573 1575 3759 3759 3759 3760 3835 3836 3836 3836", "B3LYP-D4_atoms_Å": "Mn 0.000 0.000 0.000; F 1.905 0.237 0.590; F -1.902 -0.230 -0.604; O -0.055 2.200 -0.704; O 0.063 -2.214 0.677; O -0.732 0.656 2.095; O 0.729 -0.619 -2.102; H -0.920 2.632 -0.612; H 0.567 2.787 -0.245; H 0.688 -2.402 1.396; H -0.784 -2.577 0.980; H -0.100 0.497 2.815; H -1.561 0.251 2.396; H 1.612 -1.022 -2.124; H 0.153 -1.253 -2.558", "forms_compared_with_outer_waters": {"about": "Each is from its own search, and as DFT left it. Their free energies are by ωB97M-V and the learned potential's vibrations, and are unsure by about 10 kJ/mol. ", "forms": [{"form": "[MnF₂(H₂O)₄]", "spin": "sextet", "shape": "octahedral", "donors": {"F": 2, "H₂O": 4}, "free_energy_kJ_per_mol": 0}, {"form": "[MnF₂(H₂O)₃]", "spin": "sextet", "shape": "trigonal bipyramidal", "donors": {"F": 2, "H₂O": 3}, "free_energy_kJ_per_mol": 16}]}, "its_clusters_with_outer_waters": [{"hydrogen_bonds_given_to_the_outer_waters": 7, "hydrogen_bonds_taken_from_them": 6, "ωB97M-V_charge_on_them_e": 0.06, "B3LYP-D4_bonds_to_the_centre_Å": {"F": [2.114, 2.116], "H₂O": [2.227, 2.232, 2.273, 2.279]}, "ωB97M-V_chemical_potential_less_that_with_no_outer_waters_kJ_per_mol": -48.7}], "the_first_cluster's_B3LYP-D4_atoms_Å": "Mn 0.000 0.000 0.000; F 2.091 -0.241 0.222; F -2.052 0.314 -0.401; O 0.454 2.145 -0.419; O -0.170 -2.172 0.461; O -0.296 0.416 2.221; O 0.179 -0.483 -2.214; H -0.390 2.640 -0.551; H 0.944 2.621 0.291; H 0.389 -2.443 1.229; H -1.080 -2.491 0.692; H 0.558 0.133 2.638; H -1.020 -0.129 2.622; H 1.060 -0.917 -2.342; H -0.479 -1.121 -2.531; O -0.631 2.980 3.016; H -0.611 3.017 3.985; H -0.550 2.016 2.782; O 2.739 -1.398 -2.021; H 2.817 -2.355 -1.889; H 2.619 -1.017 -1.111; O -2.540 -0.876 3.073; H -3.112 -0.187 2.636; H -2.808 -0.906 4.003; O 2.260 -0.281 2.814; H 2.729 0.523 3.139; H 2.340 -0.251 1.823; O -3.832 0.884 1.524; H -3.653 1.830 1.714; H -3.209 0.670 0.791; O 3.456 2.136 3.411; H 2.872 2.671 2.821; H 3.307 2.490 4.301; O -3.001 3.542 1.800; H -2.167 3.445 2.324; H -3.467 4.309 2.166; O -2.134 2.986 -0.813; H -2.246 2.011 -0.762; H -2.477 3.306 0.050; O -2.688 -2.939 1.183; H -3.152 -2.536 0.412; H -2.753 -2.273 1.903; O -3.591 -1.697 -1.121; H -3.038 -0.900 -0.921; H -4.502 -1.371 -1.159; O 1.706 3.441 1.705; H 1.901 4.373 1.526; H 0.876 3.437 2.244; O 1.365 -2.883 2.653; H 1.734 -2.011 2.916; H 0.789 -3.145 3.387"}], "run_times": ["a search by a learned potential (OrbMol-v2, with a cheap continuum), with single points and forces by B3LYP-D4 in C-PCM water in PySCF, 2 runs (15 atoms): 177 to 178 s each on 8 vCPUs (AMD EPYC, Intel Xeon).", "relaxation of the likeliest forms by B3LYP-D4 in C-PCM water, in PySCF, 4 runs (15 atoms): 236 to 508 s each on 8 vCPUs (AMD EPYC, Intel Xeon).", "a search by a learned potential (OrbMol-v2, with a cheap continuum and a closed-shell stand-in for the centre), with single points and forces by B3LYP-D4 in C-PCM water in PySCF (15 atoms): 141 s on 8 vCPUs (Intel Xeon).", "a search by a learned potential (OrbMol-v2, with a cheap continuum), with single points by B3LYP-D4 in C-PCM water in PySCF, 2 runs (3 to 15 atoms): 18 to 121 s each on 8 vCPUs (AMD EPYC).", "relaxation of the likeliest forms by B3LYP-D4 in C-PCM water, in PySCF (3 atoms): 17 s on 4 vCPUs (AMD EPYC).", "vibrations by B3LYP-D4 in C-PCM water, in PySCF, 3 runs (2 to 9 atoms): 5 to 148 s each on 4 vCPUs (AMD EPYC).", "def2-TZVPD single points in PySCF, in four functionals in SMD water, and in ωB97M-V also in C-PCM and a vacuum, 7 runs (2 to 15 atoms): 5 to 407 s each on 4 vCPUs (AMD EPYC).", "vibrations by B3LYP-D4 in C-PCM water, in PySCF, 3 runs (12 to 15 atoms): 92 to 241 s each on 16 vCPUs (AMD EPYC, Intel Xeon).", "a search of outer waters by a learned potential (OrbMol-v2, with a cheap continuum), 3 runs (48 to 51 atoms): 734 to 1,003 s each on 32 vCPUs (AMD EPYC).", "relaxation with outer waters by B3LYP-D4 in C-PCM water, in PySCF, 3 runs (48 to 51 atoms): 668 to 1,039 s each on 16 vCPUs (AMD EPYC).", "vibrations with outer waters by B3LYP-D4 in C-PCM water, in PySCF, 6 runs (51 atoms): 1,313 to 1,649 s each on 32 vCPUs (AMD EPYC, Intel Xeon).", "def2-TZVPD single points in PySCF, in three functionals in SMD water, 3 runs (48 to 51 atoms): 947 to 1,514 s each on 16 vCPUs (AMD EPYC, Intel Xeon).", "relaxation by B3LYP-D4 in C-PCM water, in PySCF (2 atoms): 17 s on 4 vCPUs (AMD EPYC)."]}